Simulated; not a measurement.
{"subject": "Segregation of P in place of Mo to the coincidence interface of tetragonal MoSi2(110) with two sheets of graphene", "series": ["Guests in place of Mo at the coincidence interface of tetragonal MoSi2(110) with two sheets of graphene, in which the guest changes", "P in place of Mo at the interfaces of MoSi2 (C11b), in which the other material or the faces that meet changes"], "method": "Plane-wave PAW r²SCAN+rVV10, at a cutoff of 450 eV, with no spin–orbit coupling, zero-point energy or entropy. The periodic cell has 124 sites and one guest for every 0.71 nm² of the interface, 9.0 Å from its images. Its size is fixed, and its second interface, whose atoms are held, is 14.6 Å away across the MoSi2. The learned potential PET-MAD proposed forms at the interface from 65 starts. r²SCAN+rVV10 relaxed 11 of those forms, mostly the likeliest to be lowest. The perfect crystal, in a cell of 81 sites, was searched likewise. Throughout, the perfect crystal included, the guest replaces one Mo atom. It may prefer another sort of site, which isn't compared here. A guest beside a vacancy wasn't tried, and a large one may lie lower there. Nor was it tried on the sites of the C or inside that, where it may lie lower. Relaxations ran to 0.015 eV/Å, looser than the program's default, on 6 k-points with a Gaussian smearing of 0.25 eV. Each energy is a single point on 36 k-points, at a smearing of 0.15 eV, with a search for lower electronic states, extrapolated to no smearing. In those the program solves a few k-points and interpolates to the rest, which isn't its default, and the search's trials take a coarser mesh. The other cells' meshes are about as dense. The other methods are such single points on r²SCAN+rVV10's lowest structures, scaled to their own volume of MoSi2: rev-vdW-DF2 (390 eV, lengths × 1.0065) and RPBE+D4 (390 eV, lengths × 0.9919). Neighbours are an element's atoms up to 1.25 times as far as its nearest. A segregation energy is a form's energy less that of the guest's lowest form in the perfect crystal, so a negative one means that the interface binds it. The perfect crystal's lowest form was also relaxed in r²SCAN in a cell of 432 sites. That changes its lowest energy by -0.09 eV in r²SCAN, -0.07 eV in RPBE and -0.07 eV in rev-vdW-DF2, and the segregation energies count from there. r²SCAN+rVV10 takes r²SCAN's change. RPBE+D4 takes RPBE's change. Whether the guest would dissolve or precipitate isn't tested.", "known_errors": "In our tests on 6 cases at interfaces, twice the area moved the lowest segregation energy by 0.04 eV on average (8% of the mean size, and at most 0.11 eV), and the change in the work of separation by 0.07 eV on average (8% of the mean size, and at most 0.18 eV). Harder searches on other potentials found a form over 0.05 eV lower, in the bulk or at the interface, in none of 20 random cases, and on the faces in 4 of 20. None of those tests had a compound wire or SiO2. In MoSi2 and WSi2 a defect's energy can converge slowly with the cell's size. So a weak binding's sign may differ at a lower coverage. ", "lab_check": "Too few measurements could be compared to pass or fail our segregation energies at interfaces. Against the only one, a loosely measured enthalpy at Al's interface with Al₂O₃, r²SCAN bound the guest too weakly, by 57% of the measured size.", "clean_interface": {"method": "r²SCAN+rVV10", "surface_cells_of_wire_and_partner": [4, 13], "angle_between_their_shortest_lattice_vectors_deg": 13.9, "wire_strain_percent": 0, "partner_principal_strains_percent": [2.1, 1.8], "wire_thickness_A": 14.6, "partner_thickness_A": 6.7, "wire_atoms_in_a_full_layer": 12, "wire_atoms_added_at_the_interface": 0, "wires_outer_layers": [{"atoms": 12, "spacing_from_the_partners_first_layer_A": 3.38}], "pairs_across_the_interface": {"Mo-C": {"shortest_A": 3.4}, "Si-C": {"shortest_A": 3.37}}, "work_of_separation_J_m2": 0.48, "work_of_parting_one_layer_within_the_wire_J_m2": 4.67, "found_by": "learned potentials' searches over translations and the number of the wire's formula units, with the lowest forms relaxed in r²SCAN+rVV10. The orientation and termination were chosen, and the interface was kept sharp."}, "in_the_perfect_crystal": [{"form": "in place of Mo", "r²SCAN+rVV10": {"site_without_the_guest": {"neighbours": "10 Si at a mean 2.60 Å and 4 Mo at a mean 3.20 Å", "Voronoi_volume_A3": 13.2}, "guest_off_that_site_A": 0.72, "guest_to_neighbours_A": {"Si": [2.26, 2.26, 2.29, 2.69, 2.69, 2.82, 2.82], "Mo": [2.69, 3.32, 3.32]}, "guest_Voronoi_volume_A3": 13.8, "largest_move_of_the_host_A": 0.18, "guest_Bader_charge_e": -1.47}}], "at_the_interface": [{"form": "in place of Mo, 1.7 Å from the plane (the roomiest site)", "such_places_per_nm2": 1.42, "r²SCAN+rVV10": {"site_without_the_guest": {"neighbours": "8 Si at a mean 2.58 Å and 2 Mo at a mean 3.16 Å", "Voronoi_volume_A3": 15.9}, "guest_off_that_site_A": 0.73, "guest_to_neighbours_A": {"Si": [2.27, 2.28, 2.7, 2.7, 2.84], "Mo": [2.67]}, "guest_Voronoi_volume_A3": 17.3, "largest_move_of_the_host_A": 0.32, "guest_Bader_charge_e": -1.1, "segregation_energy_eV": -4.29}}, {"form": "in place of Mo, 1.7 Å from the plane", "such_places_per_nm2": 1.42, "r²SCAN+rVV10": {"site_without_the_guest": {"neighbours": "8 Si at a mean 2.59 Å, 2 Mo at a mean 3.16 Å and 8 C at a mean 3.87 Å", "Voronoi_volume_A3": 15.9}, "guest_off_that_site_A": 0.7, "guest_to_neighbours_A": {"Si": [2.27, 2.27, 2.72, 2.72], "Mo": [2.67]}, "guest_Voronoi_volume_A3": 17.5, "largest_move_of_the_host_A": 0.32, "guest_Bader_charge_e": -1.09, "segregation_energy_eV": -4.27}}, {"form": "in place of Mo, 1.7 Å from the plane", "such_places_per_nm2": 1.42, "r²SCAN+rVV10": {"site_without_the_guest": {"neighbours": "8 Si at a mean 2.58 Å, 2 Mo at a mean 3.16 Å and 8 C at a mean 3.87 Å", "Voronoi_volume_A3": 15.9}, "guest_off_that_site_A": 0.73, "guest_to_neighbours_A": {"Si": [2.28, 2.28, 2.7, 2.71, 2.84], "Mo": [2.67]}, "guest_Voronoi_volume_A3": 17.3, "largest_move_of_the_host_A": 0.33, "guest_Bader_charge_e": -1.1, "segregation_energy_eV": -4.24}}, {"form": "in place of Mo, 1.6 Å from the plane", "such_places_per_nm2": 1.42, "r²SCAN+rVV10": {"site_without_the_guest": {"neighbours": "8 Si at a mean 2.58 Å, 2 Mo at a mean 3.16 Å and 8 C at a mean 3.90 Å", "Voronoi_volume_A3": 15.8}, "guest_off_that_site_A": 0.74, "guest_to_neighbours_A": {"Si": [2.26, 2.27, 2.73, 2.74], "Mo": [2.68]}, "guest_Voronoi_volume_A3": 17.5, "largest_move_of_the_host_A": 0.34, "guest_Bader_charge_e": -1.11, "segregation_energy_eV": -4.23}}], "lowest_form": {"segregation_energy_eV": {"r²SCAN+rVV10": -4.29, "rev-vdW-DF2": -4.0, "RPBE+D4": -3.89}, "agreement": "The methods agree on the sign. In r²SCAN+rVV10, rev-vdW-DF2 and RPBE+D4 the interface binds the guest. They span 0.40 eV, or 9% of the largest."}, "cohesion": {"method": "The cell is parted between its two materials by 13 Å of vacuum, with a dipole correction, and relaxed. The change in the work of separation is the guest's energy on the faces less that in its lowest form at the interface (Rice and Wang's measure), so a positive one strengthens it and a negative one embrittles it. This is ideal brittle parting, with no plasticity, and it matters only as far as the guest gathers there. r²SCAN+rVV10 relaxed 2 forms on the faces, all but one from the potential. The two materials stay joined at the cell's second interface.", "lab_check": "This sort missed its lab check, of the sign of a guest's effect on adhesion. With the guest in the lowest form that counted on either face, r²SCAN (in some cases r²SCAN+rVV10) had the right sign in 12 of 13 cases where it lowers a measured adhesion, and in 6 of 11 where it raises one (3 of 11 before we found values on oxides' faces unsound, and stopped counting them). With the guest kept on the wire's face those were 9 of 13 and 9 of 11. Most of the measurements are loose, and a bare face can be far more reactive than a real one.", "with_the_guest_on_the_face_of_the_wire": {"form": "1.7 Å beyond the outermost plane of the face of MoSi2, with one Mo site left empty 3.2 Å away", "r²SCAN+rVV10": {"site_without_the_guest": {"neighbours": "8 Si at a mean 2.58 Å and 2 Mo at a mean 3.15 Å"}, "guest_off_that_site_A": 3.2, "guest_to_neighbours_A": {"Si": [2.21, 2.21], "Mo": [2.65]}, "largest_move_of_the_host_A": 0.09, "guest_Bader_charge_e": -1.33, "change_in_work_function_eV": 0.69, "segregation_energy_eV": -5.7}, "change_in_work_of_separation_eV_per_guest": {"r²SCAN+rVV10": -1.41, "rev-vdW-DF2": -1.12, "RPBE+D4": -1.02}, "at_this_coverage": {"r²SCAN+rVV10": {"J_m2": -0.32, "percent_of_the_clean_work": -66.7}}, "agreement": "The methods agree on the sign. In r²SCAN+rVV10, rev-vdW-DF2 and RPBE+D4 it lowers the work of this parting, which may not be the easiest. They span 0.39 eV, or 28% of the largest."}, "with_the_guest_on_the_face_of_the_other_material": "No form there counted, so there's no value, though that parting may be the easier one."}, "structure": {"about": "The lowest form at the interface, relaxed in r²SCAN+rVV10, in Å, from the guest outwards. The interface is normal to z.", "cell": [[9.019, 0.0, 0.0], [4.488, 7.823, 0.0], [0.143, -0.216, 21.327]], "atoms": "P 0.00 0.00 0.00; Si 0.25 2.26 0.15; Si -2.08 0.91 0.15; Mo -0.77 1.32 -2.18; Si 1.48 0.00 -2.25; Si -0.75 -1.29 -2.25; Si 2.73 0.76 0.05; Si -2.03 -2.00 0.06; Si 2.60 -1.93 -0.07; Si 0.37 -3.22 -0.07; C -0.13 1.00 3.44; C -1.17 0.00 3.43; C 1.26 0.60 3.43; Mo 1.48 -2.56 -2.29; Si 1.47 2.66 -2.20; Si -3.04 0.04 -2.20; C -0.82 -1.41 3.43; C 1.61 -0.81 3.43; C 0.57 -1.81 3.43; Mo -1.97 3.39 -0.11; Mo 2.57 3.29 -0.07; Mo -4.14 -0.60 -0.07; C -0.48 2.40 3.45; C -2.55 0.40 3.44; C 2.30 1.60 3.44; Mo 3.71 1.33 -2.25; Mo -3.00 -2.56 -2.25; Mo 0.35 -0.61 -4.50; C -1.86 -2.41 3.43; C 3.00 -1.21 3.43; C 0.92 -3.21 3.44; C -1.87 2.80 3.44; C -2.91 1.80 3.44; C 0.56 3.41 3.44; Si 0.33 1.99 -4.48; Si -1.89 0.70 -4.48; C 1.95 3.00 3.42; C -3.59 -0.61 3.43; C -3.24 -2.01 3.44; C 3.69 1.20 3.44; Si 4.79 2.06 0.03; Si -4.18 -3.14 0.03; Si 2.61 0.69 -4.50; Si -1.91 -1.92 -4.50; C 4.04 -0.21 3.43; C -1.50 -3.81 3.42; C 2.31 -3.62 3.44; Si 2.61 -1.92 -4.51; Si 0.36 -3.22 -4.51; Si 3.70 3.93 -2.24; Si -5.25 -1.26 -2.24; Mo -1.91 3.30 -4.48; Mo 2.59 3.29 -4.49; Mo -4.15 -0.61 -4.49; C 4.72 2.20 3.44; C -4.28 -3.01 3.44; C 4.37 3.61 3.44; C 0.27 -0.21 6.72; C -0.08 1.19 6.74; C -0.77 -1.21 6.72; Si 4.85 1.99 -4.50; Si -4.14 -3.22 -4.50; Si 1.47 0.03 -6.76; Si 5.98 2.66 -2.23; Si -0.77 -1.26 -6.76; Si -5.29 -3.87 -2.23; Mo -0.78 1.34 -6.75; C 1.66 -0.61 6.72; C -1.47 1.60 6.73; C -2.16 -0.81 6.71; C -5.67 -2.61 3.44; C 0.96 2.20 6.73; C -2.51 0.59 6.71; C -0.42 -2.61 6.72; C 2.69 0.39 6.72; C 2.01 -2.01 6.74; C 2.34 1.80 6.71; Mo 1.48 -2.57 -6.75; Si 1.47 2.65 -6.75; Si -3.04 0.03 -6.75; C 0.97 -3.02 6.74; C -1.82 3.00 6.70; C 0.60 3.60 6.73; C -3.20 -1.81 6.73; C -1.45 -3.62 6.72; Mo 3.73 1.34 -6.75; Mo -3.02 -2.57 -6.75; C 4.08 -0.01 6.72; Si -0.80 3.94 -6.75; Si -3.03 2.65 -6.75; C -2.85 -3.22 6.74; C 3.38 2.80 6.70; C -4.59 -1.41 6.72; C 5.12 0.99 6.71; C 4.77 2.40 6.70; Si 3.71 3.94 -6.76; Si -5.27 -1.26 -6.76; Mo 0.35 -0.61 -8.99; C -5.62 -2.42 6.72; Si 0.33 1.98 -9.03; Si -1.89 0.70 -9.03; C -5.27 -3.82 6.71; Si 2.62 0.70 -9.03; Si -1.92 -1.93 -9.04; C 5.81 3.40 6.71; Si 0.37 -3.21 -9.03; Si 2.59 -1.93 -9.03; Mo -1.91 3.30 -8.99; Mo 2.59 3.29 -8.99; Mo -4.16 -0.62 -8.99; Si -0.61 -1.47 10.07; Si 1.59 -0.20 10.08; Mo -0.64 1.13 10.13; Si 4.84 1.98 -9.03; Si -4.14 -3.22 -9.03; Si -2.91 -0.20 10.08; Si 1.64 2.44 10.08; Mo 1.62 -2.79 10.13; Si -0.68 3.72 10.07; Si -2.87 2.44 10.09; Mo -2.88 -2.79 10.13; Mo 3.88 1.11 10.14; Si -5.11 -1.48 10.08; Si 3.84 3.71 10.09"}, "run_times": ["r²SCAN+rVV10 stresses of the perfect crystal, for its lattice, in the DFT code (3 atoms): 45 s on 16 vCPUs (AMD EPYC).", "relaxations with the learned potential PET-MAD, which propose the guest's sites, 3 runs (81 to 124 atoms): 50 to 277 s each on 16 vCPUs (AMD EPYC, Intel Xeon).", "r²SCAN+rVV10 relaxation, 21 runs (81 to 124 atoms): 80 to 834 s each on 8 vCPUs (AMD EPYC, AMD EPYC 9755, Intel Xeon).", "r²SCAN+rVV10 single point, with a search for lower electronic states, in the DFT code, 7 runs (81 to 124 atoms): 244 to 698 s each on 8 vCPUs (AMD EPYC, AMD EPYC 9755).", "rev-vdW-DF2 stresses of the perfect crystal, for its lattice, in the DFT code (3 atoms): 36 s on 16 vCPUs (Intel Xeon).", "rev-vdW-DF2 single point, with a search for lower electronic states, in the DFT code, 9 runs (81 to 124 atoms): 89 to 640 s each on 8 vCPUs (AMD EPYC, AMD EPYC 9755, Intel Xeon, Intel Xeon 6975P-C).", "RPBE+D4 stresses of the perfect crystal, for its lattice, in the DFT code (3 atoms): 41 s on 16 vCPUs (AMD EPYC).", "RPBE+D4 single point, with a search for lower electronic states, in the DFT code, 7 runs (81 to 124 atoms): 183 to 678 s each on 8 vCPUs (AMD EPYC, AMD EPYC 9755, Intel Xeon).", "r²SCAN+rVV10 single point, with a search for lower electronic states, in the DFT code (124 atoms): 36 s on one H200.", "r²SCAN+rVV10 single point, with a search for lower electronic states, in the DFT code, 2 runs (124 atoms): 42 to 44 s each on one H100.", "r²SCAN relaxation (81 atoms): 45 s on 8 vCPUs (AMD EPYC).", "r²SCAN single point, with a search for lower electronic states, in the DFT code, 2 runs (81 atoms): 231 to 278 s each on 8 vCPUs (AMD EPYC).", "PBEsol stresses of the perfect crystal, for its lattice, in the DFT code (3 atoms): 20 s on 16 vCPUs (AMD EPYC).", "PBEsol single point, with a search for lower electronic states, in the DFT code, 2 runs (81 atoms): 78 to 79 s each on 8 vCPUs (AMD EPYC).", "RPBE stresses of the perfect crystal, for its lattice, in the DFT code (3 atoms): 19 s on 16 vCPUs (AMD EPYC).", "RPBE single point, with a search for lower electronic states, in the DFT code, 2 runs (81 atoms): 99 to 101 s each on 8 vCPUs (AMD EPYC).", "r²SCAN relaxation (432 atoms): 14 s on one H100.", "r²SCAN single point, with a search for lower electronic states, in the DFT code, 2 runs (432 atoms): 66 to 69 s each on one H100.", "PBEsol single point, with a search for lower electronic states, in the DFT code, 2 runs (432 atoms): 20 to 35 s each on one H100.", "RPBE single point, with a search for lower electronic states, in the DFT code, 2 runs (432 atoms): 19 to 32 s each on one H100.", "rev-vdW-DF2 single point, with a search for lower electronic states, in the DFT code, 2 runs (432 atoms): 25 to 34 s each on one H100."]}